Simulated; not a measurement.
{"title": "The binding of Ru–C pairs in Cu", "host": {"structure": "face-centred cubic", "space_group": "Fm-3m (225)", "sites_in_the_supercell": 108, "its_shortest_side_Å": 10.7}, "method": "Plane-wave PAW DFT in VASP 6.6.1, at 0 K and with no zero-point energy, in one periodic supercell of the ideal crystal. The learned potential PET-MAD proposed starts, and r²SCAN relaxed them. PBEsol and RPBE are single points on those structures, scaled to each one's own volume, and might themselves prefer others. All three share r²SCAN's corrections for a denser k-mesh and for elastic images. Relaxations were at a fixed lattice, at 420 eV on a 2×2×2 shifted mesh. The pairs' began shaken, and any symmetry that they nearly ended with was then made exact. The guests' values are from final single points at 500 eV, on a 4×4×4 shifted mesh, with Gaussian smearing of 0.2 eV extrapolated to none. The denser mesh is 6×6×6 shifted, with r²SCAN's density held, so VASP warns of its stress and forces, which aren't used. The potential relaxed 33 placings of the pair, and r²SCAN 3 of those: the nearest few, and the potential's lowest. So a lower form, or a bound one further apart, can have been missed. Sites are compared without the correction for images, with a replaced atom going to the bulk. Alone, Ru was relaxed with spin. No lone moment over 0.15 μB lasted, and the pairs ran without spin. A run with spin began with a few cycles of PBEsol+U, which aren't meant to converge, so that its moments started full. No value has a U.", "definitions": "A binding energy is the total energy of the two lone guests' cells, less that of the pair's cell and the perfect one, so it's positive where they attract. It's corrected for each cell's elastic energy with its periodic images, by point dipoles in an anisotropic continuum, from r²SCAN's stresses and stiffness in all three methods. Each guest is on the site that r²SCAN found lowest for it alone, of those listed as tried, and may shift in a pair. Only the lowest place of each sort is given, and another, such as a second kind of void, can lie within 0.03 eV. The host lacks only the atoms that the guests replace. No further vacancy, antisite or third guest takes part, and nothing precipitates, though any of those may lie far lower. Spins are collinear, with no spin–orbit coupling. A relaxation volume is that by which the free crystal would swell, and a moment is that in the atom's own sphere. A guest's neighbours are the host's atoms up to 0.35 Å beyond its nearest. A lone guest's offset of under 0.1 Å from its site may only be left from a shaken start.", "lab_check": "Pairs of a substitutional and an interstitial guest missed our mark against measurements. For O with Ti, V and Ta in Nb, r²SCAN binds too weakly by 0.19, 0.14 and 0.24 eV (27, 25 and 80%), so its mean error is 37% of their mean binding, where the mark was 30%. The signs and the order are right. Those measurements (Lauf and Altstetter, Acta Metall. 27, 1979) rest on a model of trapping in alloys of a few per cent. No other host, and no interstitial but O, was checked.", "known_errors": "The cell's size is probably the largest error. Going from 108 to 256 atoms moved r²SCAN's binding energy of the closest pair by 0.004 eV (2%) for Al–Al in Cu and 0.005 (10%) for Cu–Cu in Al, but by 0.08 (48%) for Ti–O in Al, whose greatest fell by 0.06 (60%). So one of under about 0.1 eV may be the cell's, even where the methods agree. Relaxing at the coarser settings can leave 0.02 eV, which is 20% of a weak binding of 0.1 eV. In five cases, denser meshes moved r²SCAN's by up to 0.024 eV (at most 14% of a case's largest), and the other two methods', with the shared correction, by up to 0.04 (at most 42%). In two, a higher cutoff with harder datasets moved them by up to 0.008 eV (5%). Those tests moved a lone guest's relaxation volume by up to 1.3 Å³ (20%). A harder search with the same potential, from another seed, found no lower pair in 6 of 6 cases. All these tests were in Al or Cu, but for one of the self-consistent mesh in Mo. Halving the smearing moves a binding energy by 0.005 eV on average (5% of a weak one), and by up to 0.025. No second code has repeated these values.", "host's_volume_per_atom_Å³": {"r²SCAN": 11.39, "PBEsol": 11.31, "RPBE": 12.41}, "lone_guests_in_r²SCAN": {"Ru": {"site": "in place of Cu", "neighbours_Å": "12 Cu at 2.56", "off_its_site_Å": 0.0, "Bader_charge": -0.26, "moment_μB": 0.0, "relaxation_volume_Å³": 3.2, "principal_elastic_dipoles_eV": [3.3, 3.3, 3.3]}, "C": {"site": "between the sites", "other_sites_tried_eV_above_it": {"off-centre in a vacancy of Cu": 0.98}, "neighbours_Å": "6 Cu at 1.91", "Bader_charge": -0.93, "relaxation_volume_Å³": 9.6, "principal_elastic_dipoles_eV": [9.8, 9.8, 9.8]}}, "pairs": [{"distance_Å": 1.84, "binding_energy_eV": {"r²SCAN": 1.031, "PBEsol": 1.007, "RPBE": 1.059}, "of_which_the_corrections_eV": {"for_images": 0.018, "to_the_densest_mesh": -0.064}, "r²SCAN": {"shared_neighbours": 4, "change_in_relaxation_volume_Å³": 0.4, "host's_largest_move_Å": 0.15, "Ru": {"neighbours_Å": "4 Cu at 2.53, 4 Cu at 2.61, 4 Cu at 2.71", "off_its_site_Å": 0.09, "Bader_charge": 0.0}, "C": {"neighbours_Å": "1 Cu at 1.92, 4 Cu at 1.94", "Bader_charge": -0.86}}}, {"distance_Å": 3.1, "binding_energy_eV": {"r²SCAN": -0.026, "PBEsol": -0.026, "RPBE": -0.041}, "of_which_the_corrections_eV": {"for_images": 0.01, "to_the_densest_mesh": -0.046}, "r²SCAN": {"shared_neighbours": 3, "change_in_relaxation_volume_Å³": -0.5, "host's_largest_move_Å": 0.14, "Ru": {"neighbours_Å": "3 Cu at 2.53, 6 Cu at 2.57, 3 Cu at 2.61", "off_its_site_Å": 0.04, "Bader_charge": -0.23}, "C": {"neighbours_Å": "3 Cu at 1.90, 3 Cu at 1.92", "Bader_charge": -0.91}}}, {"distance_Å": 4.08, "binding_energy_eV": {"r²SCAN": 0.022, "PBEsol": 0.017, "RPBE": 0.029}, "of_which_the_corrections_eV": {"for_images": 0.012, "to_the_densest_mesh": -0.044}, "r²SCAN": {"shared_neighbours": 1, "change_in_relaxation_volume_Å³": 0.0, "host's_largest_move_Å": 0.15, "Ru": {"neighbours_Å": "1 Cu at 2.52, 1 Cu at 2.53, 2 Cu at 2.54, 2 Cu at 2.55, 2 Cu at 2.56, 4 Cu at 2.58", "off_its_site_Å": 0.04, "Bader_charge": -0.26}, "C": {"neighbours_Å": "1 Cu at 1.89, 1 Cu at 1.90, 4 Cu at 1.91", "Bader_charge": -0.93}}}], "greatest_binding_energy_of_these_eV": {"r²SCAN": 1.031, "PBEsol": 1.007, "RPBE": 1.059}, "the_methods'_agreement": {"the_closest_form": "attracts in r²SCAN, PBEsol and RPBE", "each_method's_lowest_form": "attracts in r²SCAN, PBEsol and RPBE", "methods_that_prefer_another_form_than_r²SCAN's_by_over_0.02_eV": "none"}, "pairing_constant": {"about": "The number of pairs over the product of the lone guests' numbers, all three counted per host atom, in a dilute solution at equilibrium. It's summed over the listed forms that bind, each by its number of orientations, and has no vibrational or magnetic entropy, so it's good only to an order of magnitude at best. It's less sure where a lone guest rattles on its site, as F does in Cu, whose 24 orientations could as well count as one. The guests may not move fast enough to reach it.", "log10_at_100_°C": {"r²SCAN": 14.7, "PBEsol": 14.4, "RPBE": 15.1}, "log10_at_400_°C": {"r²SCAN": 8.5, "PBEsol": 8.3, "RPBE": 8.7}}, "atoms_near_r²SCAN's_lowest_pair_Å": "Ru 0.00 0.00 0.00; C 0.00 0.00 1.84; Cu 0.00 0.00 3.75; Cu 1.94 0.00 1.89; Cu -1.94 0.00 1.89; Cu 0.00 1.94 1.89; Cu 0.00 -1.94 1.89; Cu 1.84 0.00 -1.74; Cu -1.84 0.00 -1.74; Cu 0.00 1.84 -1.74; Cu 0.00 -1.84 -1.74; Cu 1.84 1.84 0.05; Cu -1.84 1.84 0.05; Cu 1.84 -1.84 0.05; Cu -1.84 -1.84 0.05; Cu 1.81 1.81 3.68; Cu -1.81 1.81 3.68; Cu 1.81 -1.81 3.68; Cu -1.81 -1.81 3.68", "doubts": ["Some of these results are doubtful; see the notes after them."], "notes_on_the_results": {"doubts": ["At 3.10 and 4.08 Å, the correction to the densest mesh is over half the size of r²SCAN's binding energy, and a denser one could change it again. The methods share that correction, so their agreement doesn't test it."]}, "run_times": ["a reference's energy against its size, by r²SCAN in VASP (1 atoms): 138 s on 32 vCPUs (AMD EPYC).", "a reference's energy against its size, by PBEsol in VASP (1 atoms): 50 s on 32 vCPUs (AMD EPYC).", "a reference's energy against its size, by RPBE in VASP (1 atoms): 55 s on 32 vCPUs (AMD EPYC).", "a relaxation by r²SCAN at the quick settings, in VASP, 9 runs (108 to 109 atoms): 539 to 3,537 s each on 32 vCPUs (AMD EPYC, Intel Xeon).", "the strained host, for its stiffness, by r²SCAN in VASP, 6 runs (1 atoms): 391 to 592 s each on 32 vCPUs (AMD EPYC).", "tests of the perfect cell for a distortion and a moment, by r²SCAN in VASP (108 atoms): 4,659 s on 32 vCPUs (AMD EPYC).", "a single point by r²SCAN at the final settings, and on a denser mesh with its density held, in VASP, 7 runs (108 to 109 atoms): 1,331 to 11,749 s each on 32 vCPUs (AMD EPYC, Intel Xeon).", "a search with the learned potential PET-MAD, 6 runs: 29 to 161 s each on 8 vCPUs (AMD EPYC, Intel Xeon).", "a single point by PBEsol at the final settings, in VASP, 6 runs (108 to 109 atoms): 366 to 2,015 s each on 32 vCPUs (AMD EPYC, Intel Xeon).", "a single point by RPBE at the final settings, in VASP, 6 runs (108 to 109 atoms): 449 to 2,554 s each on 32 vCPUs (AMD EPYC, Intel Xeon)."]}